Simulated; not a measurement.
{"title": "Diffusion of Re through NbAl₃, by Al vacancies", "series": ["Guests in NbAl₃, on the Al site", "Re in intermetallic compounds, on a host atom's site"], "method": "Plane-wave PAW DFT in our DFT code, in a neutral periodic cell of the ideal crystal, of fixed size, at 0 K, with no zero-point energy or spin–orbit coupling. The learned potential PET-OMat-S 1.0 proposed starting structures, and gives none of the values. r²SCAN relaxed them with quicker settings: a 2×2×2 k-mesh, a smearing of 0.2 eV, coarser grids, larger cores for a host's late metals, and plane waves that fade out around 390 eV. r²SCAN's energies are single points at those structures, on a 6×6×5 mesh (interpolated from a coarser one) with that cutoff at 450 eV and a search for lower electronic and magnetic states, and are extrapolated from a smearing of 0.1 eV to none. PBEsol, RPBE and optB86b-vdW gave single points on the coarse mesh, with spin only where r²SCAN has moments and with those structures stretched to each one's own lattice, and take r²SCAN's correction for the mesh.", "search": "The potential found 24 forms and tried 86 paths between them. r²SCAN then made 17 relaxations, screened the saddles that could matter by single points, and made 6 climbing-image elastic bands, from bent starts. No saddle's vibrations were calculated. The search allows one vacancy, within 5.2 Å of the guest, and at most one host atom on a wrong site, so it leaves out clusters of vacancies. This is diffusion through the perfect lattice, while in a real film grain boundaries are often much faster.", "definitions": "The migration barrier is the highest saddle of the lowest path found on which the guest can travel without end, over the defect's lowest form. The pair has to travel as a whole, so the vacancy must also get round the guest, or leave it and come back. A binding energy is positive where the two attract. The activation energies are the highest saddle over the lone guest on its site, with and without the cost of making the vacancy, and hold at low temperature while few guests are paired. But where a vacancy costs less than the binding energy, most guests on these sites are paired in equilibrium, so the one with equilibrium vacancies counts from the pair, and equals the migration barrier. Clusters aren't allowed for. A guest that prefers another sort of site has to pay that difference too. A removed host atom goes to a reservoir at either of two limits. Each is where the host meets that pure element (body-centred cubic Nb; face-centred cubic Al) or, if that comes first, where the other element's vacancies cost nothing. Each method has its own limits, which are named as in r²SCAN. These are outer bounds, which ignore antisites, the host's other compounds and any that the guest would form. A relaxation volume is by how much the defect would swell the crystal at a fixed shape (which the bulk modulus also assumes), and directions are on the conventional cell's three axes.", "known_errors": "Against measurements, the main method's activation energies with equilibrium vacancies, taken at a pure element's chemical potential or midway between the two and not at these records' narrower limits, were 51% off on average (2.25 eV, and at worst 101% too high, for Mo in MoSi₂) for 10 cases in TiC, ZrC, NbC, NiAl, MoSi₂, TiSi₂, CoSi₂ and TiN, and 9 were too high. That misses our mark for the values. The other functionals erred alike. The cell's size and the search's limits explain a part. The rest, which wasn't tested, is probably that real samples are off stoichiometry, and diffuse by clusters of defects or along boundaries. So diffusion in a real film may be many decades faster. The barrier wasn't checked apart from the other terms. In tests, a final mesh 1.6 times as dense moved 9 barriers by 0.01 eV on average (0.4% of their size, and 0.03 eV at most), and 21 vacancies' formation energies by 0.03 eV on average (1.4% of their size, and 0.13 eV at most). Cells of twice the size moved 14 barriers by 0.09 eV on average (3.0% of their size, and 0.39 eV at most), and 12 vacancies' formation energies by 0.07 eV on average (2.3% of their size, and 0.29 eV at most). VASP in our DFT code's place moved 7 barriers by 0.01 eV on average (0.3% of their size, and 0.02 eV at most), and 4 vacancies' formation energies by 0.01 eV on average (0.3% of their size, and 0.02 eV at most). The search can miss a lower path or form. Of 53 routes that a test searched again, twice as hard and with other potentials, 4 ended with a saddle or a resting form over 0.1 eV lower, and 2 with one that much higher, by up to 23% of the barrier. Binding energies are less sure in proportion. The denser mesh moved 7 of them by 0.03 eV on average (9% of their size, and 0.06 eV at most), and the larger cells moved 10 by 0.04 eV (10%, and 0.14 eV at most).", "doubts": ["Some of these results are doubtful; see the notes after them."], "host": {"name": "NbAl₃", "structure": "TiAl₃ type", "space_group": "I4/mmm (139)", "r²SCAN lattice constants, Å": [3.835, 3.835, 8.579], "r²SCAN bulk modulus, GPa": 136, "supercell": "108 sites, at least 11.5 Å from their images", "formation energy, eV per atom": {"r²SCAN": -0.48, "PBEsol": -0.42, "RPBE": -0.42, "optB86b-vdW": -0.42}, "r²SCAN mean Bader charges, e": {"Nb": -0.58, "Al": 0.19}, "r²SCAN chemical potentials, in eV from the pure elements'": {"Nb-rich": {"Nb": 0.0, "Al": -0.64}, "Al-rich": {"Nb": -1.93, "Al": 0.0}}}, "values": {"migration barrier, eV": {"r²SCAN": 1.75, "PBEsol": 1.46, "RPBE": 1.44, "optB86b-vdW": 1.44}, "vacancy's formation energy, eV": {"against pure Al": {"r²SCAN": 2.42, "PBEsol": 2.29, "RPBE": 2.06, "optB86b-vdW": 2.18}, "Nb-rich": {"r²SCAN": 1.78, "PBEsol": 1.73, "RPBE": 1.5, "optB86b-vdW": 1.62}, "Al-rich": {"r²SCAN": 2.42, "PBEsol": 2.29, "RPBE": 2.06, "optB86b-vdW": 2.18}}, "activation energy with equilibrium vacancies, eV": {"Nb-rich": {"r²SCAN": 2.56, "PBEsol": 2.44, "RPBE": 2.26, "optB86b-vdW": 2.3}, "Al-rich": {"r²SCAN": 3.2, "PBEsol": 3.0, "RPBE": 2.82, "optB86b-vdW": 2.86}}, "binding energy of the lowest pair, eV": {"r²SCAN": 0.97, "PBEsol": 0.75, "RPBE": 0.68, "optB86b-vdW": 0.76}, "activation energy at a fixed concentration of vacancies, eV": {"r²SCAN": 0.78, "PBEsol": 0.71, "RPBE": 0.76, "optB86b-vdW": 0.69}, "the path's highest hop that moves the guest": {"in which": "the guest moves 2.57 Å", "its top over the lowest pair, eV": {"r²SCAN": 1.57, "PBEsol": 1.37, "RPBE": 1.35, "optB86b-vdW": 1.35}}, "directions": "That barrier is for travel within the (0 0 1) plane or any equivalent. A vacancy that goes further than 5.2 Å from the guest wasn't tried, and might open more directions at that barrier.", "migration barrier in all three dimensions (an upper bound), eV": {"r²SCAN": 2.13, "PBEsol": 1.89, "RPBE": 1.81, "optB86b-vdW": 1.84}, "agreement": "r²SCAN, PBEsol, RPBE and optB86b-vdW put the migration barrier from 1.44 to 1.75 eV, a spread of 18% of r²SCAN's value."}, "rates": {"about": "Each is log₁₀ of a rate in s⁻¹, as ν exp(−E/kT) with that functional's energy. ν is 5 THz, the frequency in a sine-shaped well of the limiting hop's r²SCAN height, length and mass. That leaves out the entropy and the number of equivalent hops, which can add two or more decades, and an error of 0.1 eV is 0.75 decades at 400 °C.", "one pair's passages over the highest saddle": {"100 °C": {"r²SCAN": -10.9, "PBEsol": -7.0, "RPBE": -6.8, "optB86b-vdW": -6.8}, "400 °C": {"r²SCAN": -0.4, "PBEsol": 1.8, "RPBE": 1.9, "optB86b-vdW": 1.9}, "800 °C": {"r²SCAN": 4.5, "PBEsol": 5.9, "RPBE": 5.9, "optB86b-vdW": 5.9}}}, "the lowest form, in r²SCAN": {"form": "The guest is on a site of Nb, 0.14 Å from its centre. Empty or shared site: Al (2.8 Å from the guest). An atom of Nb (2.7 Å from the guest) stands on a site of Al.", "guest's nearest atoms' distances, Å": {"Al": [2.59, 2.59, 2.79, 2.79, 2.81, 2.81, 2.88, 2.88, 2.89, 2.89], "Nb": [2.71]}, "guest's Bader charge, e": -3.5, "guest's Bader volume, Å³": 33.9, "guest's moment, μB": 0.0, "relaxation volume, Å³": -4.5, "atoms around the guest (x y z from it, Å)": "Al -1.92 -1.74 0.00; Al 1.90 -1.77 0.00; Nb -1.85 1.97 0.00; Al 0.00 -1.79 2.14; Al 0.00 -1.79 -2.14; Al 1.90 0.13 2.08; Al 1.90 0.13 -2.08; Al -1.93 0.10 2.13; Al -1.93 0.10 -2.13; Al 0.07 2.04 2.04; Al 0.07 2.04 -2.04"}, "the highest saddle, in r²SCAN": {"on a hop in which": "an atom of Al moves 2.53 Å", "that atom's nearest atoms' distances, Å": {"Al": [2.6, 2.66, 2.87, 2.9, 2.97], "Nb": [2.62, 2.63], "Re": [2.94]}, "guest's nearest atoms' distances, Å": {"Al": [2.68, 2.76, 2.77, 2.82, 2.86, 2.87, 2.88, 2.94], "Nb": [2.7, 2.8, 2.82, 2.95]}, "guest's Bader charge, e": -2.52, "guest's Bader volume, Å³": 28.0, "guest's moment, μB": 0.0, "relaxation volume, Å³": -1.5, "atoms around the guest (x y z from it, Å)": "Al 1.92 -1.86 0.04; Nb -1.79 0.14 -2.02; Al -1.84 2.05 0.06; Al -1.86 0.09 2.05; Nb 1.93 0.13 -2.02; Al 1.93 2.05 0.05; Nb 0.08 -1.72 2.23; Al 0.06 -1.80 -2.22; Al 1.97 0.14 2.08; Al 0.06 2.08 -2.00; Al -0.81 -2.83 0.01; Nb 0.04 2.03 2.14"}, "path": {"about": "Energies here are r²SCAN's with the quicker settings, over form A, which is the lowest with the final ones. These hops can be repeated without end, and each round advances the guest by 1.92 Å along [0 1 0] on average.", "forms": {"A": {"energy, eV": 0.0, "form": "The guest is on a site of Nb, 0.14 Å from its centre. Empty or shared site: Al (2.8 Å from the guest). An atom of Nb (2.7 Å from the guest) stands on a site of Al."}, "B": {"energy, eV": 0.51, "form": "The guest is on a site of Al, 0.11 Å from its centre. Empty site: Al (2.8 Å from the guest)."}, "C": {"energy, eV": 0.8, "form": "The guest is on a site of Al, 0.08 Å from its centre. Empty site: Al (3.8 Å from the guest)."}, "D": {"energy, eV": 1.18, "form": "The guest is on a site of Al, 0.07 Å from its centre. Empty site: Al (2.6 Å from the guest)."}}, "hops": [{"from": "B", "to": "C", "in which": "an atom of Al moves 2.61 Å", "top, eV": 1.53}, {"from": "C", "to": "D", "in which": "an atom of Al moves 2.53 Å", "top, eV": 1.69}, {"from": "D", "to": "D", "in which": "the guest moves 2.57 Å", "top, eV": 1.52}, {"from": "D", "to": "C", "in which": "an atom of Al moves 2.53 Å", "top, eV": 1.69}, {"from": "C", "to": "B", "in which": "an atom of Al moves 2.61 Å", "top, eV": 1.53}]}, "notes_on_the_results": {"doubts": ["A host atom's hop limits the path, and atoms can take wrong sites well under its top. Cycles with two host atoms on wrong sites weren't tried, so the barrier is an upper bound.", "The host's atoms are arranged otherwise in the lowest pair than round the lone vacancy. The other methods take r²SCAN's choice for each, which may itself make their binding energies differ."]}, "run_times": ["r²SCAN relaxation of the perfect supercell, in our DFT code (108 atoms): 38 s on 16 vCPUs (AMD EPYC).", "r²SCAN single points at the full cutoff, on the fine mesh with a search for lower electronic states, and on the coarse mesh, in our DFT code, 10 runs (107 to 108 atoms): 27 to 50 s each on one H100.", "single points in PBEsol, RPBE, optB86b-vdW, in our DFT code, 4 runs (107 to 108 atoms): 9 to 47 s each on one H100.", "relaxations of a reference crystal or molecule in each functional, in our DFT code, 8 runs (1 to 4 atoms): 4 to 59 s each on 8 vCPUs (AMD EPYC, AMD EPYC 9755).", "a search for forms and paths with the learned potential PET-OMat-S 1.0, which only proposes structures (107 atoms): 453 s on 8 vCPUs (AMD EPYC).", "a stretch of the search for the lowest path, which is many r²SCAN relaxations and elastic bands, in our DFT code (107 atoms): 107 s on one H100.", "a search for single sites' forms with the learned potential PET-OMat-S 1.0, which only proposes structures, 2 runs (107 to 108 atoms): 98 to 276 s each on 4 vCPUs (AMD EPYC).", "r²SCAN relaxations of one site, in our DFT code, 2 runs (107 to 108 atoms): 128 to 480 s each on 8 vCPUs (AMD EPYC, AMD EPYC 9755)."]}